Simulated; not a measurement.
{"material": "amorphous Si₅₈Y₂₈B₁₄ oxynitride with 48% N", "nominal_atomic_percent": {"B": 5.73, "N": 28.36, "O": 30.72, "Si": 23.74, "Y": 11.46}, "how_its_cells_were_made": "The learned potential PET-MAD-S 1.6 cooled 6 melts of about 102 atoms (starting temperature 4100 to 4400 K) at 110 to 120 K/ps, with its pressure corrected to DFT's, to 45% of their starting temperature, and then to 300 K in a few ps. VASP, in r²SCAN+rVV10 without spin, then relaxed each glass's atoms and volume at 0 K. Springs kept the hot anions from pairing. So fast a quench leaves more disorder than a real glass has, and the composition may really crystallise or unmix.", "caution": "Some of these results are doubtful; see the notes after them.", "cell": "Number 5 of 6. One cell's values scatter about the glass's.", "atoms_in_the_cell": {"B": 6, "N": 28, "O": 31, "Si": 23, "Y": 12}, "structure": {"method": "A learned potential's quench, last relaxed in r²SCAN+rVV10 by our DFT code.", "cubic_cell_side_angstrom": 10.763, "positions_angstrom": {"B": [[9.95, 3.16, 5.99], [10.22, 0.09, 1.28], [10.12, 3.02, 0.88], [5.12, 6.33, 1.57], [5.3, 6.25, 7.6], [5.63, 6.25, 9.99]], "N": [[2.23, 8.61, 2.22], [1.76, 9.5, 10.13], [6.51, 1.37, 0.02], [3.02, 2.85, 7.55], [5.45, 7.17, 8.81], [0.75, 10.73, 1.61], [3.11, 1.01, 5.48], [1.37, 5.13, 7.38], [0.17, 2.81, 6.98], [4.71, 7.7, 1.82], [3.1, 6.2, 3.73], [8.65, 2.94, 0.91], [7.22, 0.21, 5.93], [3.73, 8.71, 4.37], [4.04, 5.41, 7.86], [6.92, 5.71, 10.2], [9.96, 4.21, 4.97], [10.62, 8.47, 8.43], [4.6, 5.8, 0.25], [0.12, 3.16, 2.08], [2.01, 6.61, 9.63], [10.05, 10.64, 6.38], [9.11, 6.25, 8.76], [8.09, 6.44, 4.47], [7.32, 8.33, 2.27], [8.98, 0.07, 0.81], [5.13, 1.11, 7.6], [6.09, 5.66, 2.43]], "O": [[8.83, 2.3, 5.79], [0.13, 2.84, 10.44], [6.54, 5.46, 7.45], [4.38, 9.49, 9.49], [2.5, 7.63, 7.15], [5.07, 6.87, 6.19], [8.22, 3.83, 8.61], [2.57, 2.02, 3.11], [5.29, 3.45, 9.31], [3.55, 0.74, 10.72], [2.54, 0.3, 8.19], [2.14, 3.6, 5.12], [4.55, 2.46, 1.39], [2.86, 4.07, 9.88], [8.77, 1.05, 8.19], [7.34, 1.47, 2.56], [8.18, 7.99, 6.91], [9.54, 0.45, 3.8], [0.15, 8.05, 0.4], [0.8, 9.46, 4.57], [10.2, 6.78, 6.2], [5.33, 10.38, 1.71], [8.71, 6.12, 1.79], [4.85, 9.46, 6.67], [6.51, 8.69, 10.66], [6.69, 9.79, 8.34], [4.63, 3.21, 4.48], [0.11, 6.43, 3.87], [6.44, 8.52, 4.88], [8.95, 8.93, 4.57], [2.17, 4.95, 1.27]], "Si": [[0.97, 8.02, 9.64], [3.24, 2.42, 4.56], [9.72, 5.86, 4.87], [7.92, 1.39, 0.98], [10.12, 10.09, 4.83], [9.57, 7.41, 7.63], [3.92, 3.87, 8.59], [2.52, 6.23, 7.94], [7.54, 6.65, 2.77], [1.68, 3.61, 6.74], [8.67, 0.81, 6.56], [3.54, 1.27, 7.11], [6.0, 10.56, 7.03], [5.76, 8.76, 9.17], [5.03, 1.04, 0.77], [4.89, 8.36, 5.53], [3.43, 7.71, 2.97], [1.27, 9.2, 1.05], [2.88, 5.53, 10.71], [3.09, 10.38, 9.58], [5.91, 8.81, 1.45], [7.9, 7.92, 5.33], [7.63, 5.35, 8.68]], "Y": [[7.38, 10.37, 3.64], [6.84, 2.05, 8.67], [9.15, 2.64, 3.37], [10.44, 4.23, 8.77], [1.29, 4.73, 3.28], [1.62, 7.51, 5.22], [2.42, 10.53, 3.6], [8.6, 7.48, 0.19], [2.12, 2.59, 0.96], [6.27, 3.88, 0.72], [4.96, 5.26, 4.53], [0.06, 0.11, 8.34]]}}, "density": {"method": "The volume that VASP's r²SCAN+rVV10 gave after the learned potential's quench.", "known_error": "It was 4% from the measured density (root mean square) in 45 oxide glasses and dense films.", "g_per_cm3": 3.55}, "thermal_conductivity": {"method": "Calculated by the harmonic theory of Allen and Feldman, in r²SCAN+rVV10 without spin, by our plane-wave PAW DFT code. That relaxed the cell's atoms again at its volume, to 0.003 eV/Å, and found its force constants by perturbation theory, at 500 eV and Γ. They were interpolated to 4×4×4 wavevectors, with the long-ranged forces of the Born charges. A mode's diffusivity sums its couplings to the others by the heat flux, and we gave that sum's delta function a Gaussian's standard deviation of 1.5 meV, which is four spacings of the lower half of the modes. The modes have Bose–Einstein statistics, and the structure is frozen at every temperature. Anharmonicity, the long free paths of sound waves, any electrons' heat and a film's interfaces are left out.", "known_error": "It usually reads low, and it failed its check on films. For about 55 bulk oxide glasses at room temperature, it gave a median 0.8 of the measured value, and 0.65 to 1.1 for eight in ten. About a quarter of those were measured as diffusivities, which we multiplied by our own heat capacities. For 19 oxide and nitride films the median was 0.8 too, but that range was 0.5 to 1.6, and it predicted the changes between one laboratory's films no better than assuming none. In–Zn and In–Ga–Zn oxides read 0.45 to 0.75, and no oxide of Hf or Zr could be checked. Other temperatures are nearly unchecked, and the cold values can be much lower still, as Si₃N₄'s was at 100 K.", "at_300_k_w_per_m_k": 0.806, "along_x_y_and_z_at_300_k_w_per_m_k": [0.817, 0.773, 0.828], "by_temperature_w_per_m_k": {"100 K": 0.376, "150 K": 0.538, "200 K": 0.655, "250 K": 0.741, "300 K": 0.806, "400 K": 0.893, "500 K": 0.947, "600 K": 0.982}}, "dielectric_response": {"method": "Perturbation theory in r²SCAN+rVV10 by our DFT code, on a shifted 2×2×2 mesh, with the ions' part from the harmonic modes at Γ. One soft mode can dominate that part in a cell.", "known_error": "These weren't themselves checked against measurements. In 356 oxide cells both constants were a median 2% above those of a method in VASP, whose static constant erred by about 25% against measured oxides. That one was 1.6 to 1.8 times too high for five of nine films with much La or Zr, and only 0.4 to 0.6 of the four highest measured constants, those of Nb₂O₅, SrTa₂O₆, LaLuO₃ and a bismuth borate.", "electronic_dielectric_constant": 3.61, "static_dielectric_constant": 10.0, "mean_born_charges_e": {"B": 1.98, "N": -2.37, "O": -2.03, "Si": 3.22, "Y": 3.62}}, "notes_on_the_results": {"caution": ["In this cell, as last relaxed in r²SCAN+rVV10 by our DFT code, boron has only two neighbours within 2 Å at 1 of 6 sites. The learned potential's fast quench often leaves such atoms, which a real glass needn't have. In r²SCAN+rVV10, cells with them typically have a harmonic mode at 1,800 to 2,100 cm⁻¹, which cells without them lack."]}, "run_times": ["r²SCAN+rVV10 relaxation, perturbation theory with a field and Allen–Feldman sums in our DFT code (100 atoms): 406 s on 16 vCPUs (AMD EPYC)."]}